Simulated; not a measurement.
{"formula": "V4GaAl", "space_group": "Cmmm", "property": "altermagnetism and spin splitting", "method": {"name": "r²SCAN", "program": "dft", "known_error": "Its classing of a given order agreed with a second analysis for all 137 antiferromagnets in our tests, so it is as sure as the calculated order and structure."}, "notes": ["In the calculated order, spins are opposed in all of the V2–V2 pairs at 2.52 Å and in half of the V1–V2 pairs at 2.53 Å. An element's sites are numbered as they come in the structure. The real crystal's pattern can be another."], "caution": "The crystal's structure or ground state is in some doubt; see the notes after the results.", "values": {"is_altermagnet": false, "largest_spin_moment_within_a_sphere_μB": 0.94}, "structure": {"cell": {"a": 4.421, "b": 8.585, "c": 4.437}, "sites": [["V", "4i", 0, 0.3222, 0], ["V", "4j", 0, 0.1798, 0.5], ["Ga", "2a", 0, 0, 0], ["Al", "2c", 0.5, 0, 0.5]], "relaxed_in": "r²SCAN", "starting_structure": "a calculated one from the Alexandria database"}, "ground_state": {"method": "r²SCAN", "program": "dft", "energy_above_hull_meV_per_atom": 53, "magnetic_order": "antiferromagnetic"}, "notes_on_the_results": {"notes": ["It isn't an altermagnet, since a translation takes one spin's atoms to the other's, which makes the two spins' bands the same at every k-point. None of the orders that were searched is one.", "The remaining notes are on the crystal's structure and ground state.", "DFT often gives a metal weak moments that the real one lacks, so this one's may not be real.", "In its magnetic order, a distortion shifts atoms by up to 0.01 Å, which is averaged out in the structure that is given."]}}